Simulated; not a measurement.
{"series": "Al adatoms on monolayer WS₂, under strain", "what_changes": "the biaxial strain", "about": "These values are gathered from the members' own records, and the series may have further members that aren't given here. A pair of members is compared in the methods that have both. The methods disagree on it if two put it in opposite orders, each by more than any stated margin, and it's otherwise too close to tell if one is within that margin. Signs are counted likewise. A percentage is null where the mean size is within the margin. Agreement between methods doesn't show that they're right.", "quantities": [{"quantity": "barrier for hopping, in the easiest direction, in eV", "methods_and_checks": ["Plane-wave PAW in the DFT code. Sites and paths were searched on a learned potential that was corrected to each member's first method, and were converged in every semilocal one, while any hybrid's values are single points. A barrier for hopping is the highest saddle on the lowest route that was found from the adatom's lowest site to a copy of it, less that site's energy. On flat faces, mostly of metals, r²SCAN+rVV10's barriers have a median error of 26% against 87 measurements, which misses our mark of 20%. Only 9 of them weren't on metals."], "members": [{"member": "no strain", "note": "Its own record lists a doubt.", "r²SCAN+rVV10": 0.163, "rev-vdW-DF2": 0.158, "PBEsol": 0.212, "HSE06": 0.126}, {"member": "1.5% of biaxial tension", "note": "Its own record lists a doubt.", "r²SCAN+rVV10": 0.255, "rev-vdW-DF2": 0.181, "PBEsol": 0.202, "HSE06": 0.263}, {"member": "3% of biaxial tension", "note": "Its own record lists a doubt.", "r²SCAN+rVV10": 0.28, "rev-vdW-DF2": 0.246, "PBEsol": 0.301, "HSE06": 0.271}], "agreement": {"margin": 0.02, "all methods": {"on_each_member's_sign": {"agree": 3, "disagree": 0}, "on_each_pair's_order": {"agree": 1, "disagree": 0, "too_close_to_tell": 2}}, "rev-vdW-DF2 against r²SCAN+rVV10": {"on_each_member's_sign": {"agree": 3, "disagree": 0}, "on_each_pair's_order": {"agree": 3, "disagree": 0}, "mean_difference": -0.0377, "mean_absolute_difference_as_percent_of_the_mean_size": 16.2, "mean_absolute_difference_in_changes_between_members_as_percent_of_their_mean_size": 59.0}, "PBEsol against r²SCAN+rVV10": {"on_each_member's_sign": {"agree": 3, "disagree": 0}, "on_each_pair's_order": {"agree": 2, "disagree": 0, "too_close_to_tell": 1}, "mean_difference": 0.00567, "mean_absolute_difference_as_percent_of_the_mean_size": 17.6, "mean_absolute_difference_in_changes_between_members_as_percent_of_their_mean_size": 87.2}, "HSE06 against r²SCAN+rVV10": {"on_each_member's_sign": {"agree": 3, "disagree": 0}, "on_each_pair's_order": {"agree": 2, "disagree": 0, "too_close_to_tell": 1}, "mean_difference": -0.0127, "mean_absolute_difference_as_percent_of_the_mean_size": 7.7, "mean_absolute_difference_in_changes_between_members_as_percent_of_their_mean_size": 38.5}}}, {"quantity": "adsorption energy, in eV", "methods_and_checks": ["Plane-wave PAW in the DFT code. Sites and paths were searched on a learned potential that was corrected to each member's first method, and were converged in every semilocal one, while any hybrid's values are single points. An adsorption energy is from the clean slab and the free atom, and is negative where the atom binds. Against 26 measured adsorption energies of metal atoms, nearly all on metals, r²SCAN+rVV10's median error is 26% (0.53 eV; always guessing the measured median gives 15%), and it binds too strongly in 21. That misses our mark of 10%."], "members": [{"member": "no strain", "note": "Its own record lists a doubt.", "r²SCAN+rVV10": -1.095, "rev-vdW-DF2": -1.18, "PBEsol": -1.321, "HSE06+D3(BJ)": -1.197}, {"member": "1.5% of biaxial tension", "note": "Its own record lists a doubt.", "r²SCAN+rVV10": -1.217, "rev-vdW-DF2": -1.209, "PBEsol": -1.316, "HSE06+D3(BJ)": -1.372}, {"member": "3% of biaxial tension", "note": "Its own record lists a doubt.", "r²SCAN+rVV10": -1.467, "rev-vdW-DF2": -1.449, "PBEsol": -1.56, "HSE06+D3(BJ)": -1.637}], "agreement": {"margin": 0.02, "all methods": {"on_each_member's_sign": {"agree": 3, "disagree": 0}, "on_each_pair's_order": {"agree": 2, "disagree": 0, "too_close_to_tell": 1}}, "rev-vdW-DF2 against r²SCAN+rVV10": {"on_each_member's_sign": {"agree": 3, "disagree": 0}, "on_each_pair's_order": {"agree": 3, "disagree": 0}, "mean_difference": -0.0197, "mean_absolute_difference_as_percent_of_the_mean_size": 2.9, "mean_absolute_difference_in_changes_between_members_as_percent_of_their_mean_size": 27.7}, "PBEsol against r²SCAN+rVV10": {"on_each_member's_sign": {"agree": 3, "disagree": 0}, "on_each_pair's_order": {"agree": 2, "disagree": 0, "too_close_to_tell": 1}, "mean_difference": -0.139, "mean_absolute_difference_as_percent_of_the_mean_size": 11.1, "mean_absolute_difference_in_changes_between_members_as_percent_of_their_mean_size": 35.8}, "HSE06+D3(BJ) against r²SCAN+rVV10": {"on_each_member's_sign": {"agree": 3, "disagree": 0}, "on_each_pair's_order": {"agree": 3, "disagree": 0}, "mean_difference": -0.142, "mean_absolute_difference_as_percent_of_the_mean_size": 11.3, "mean_absolute_difference_in_changes_between_members_as_percent_of_their_mean_size": 18.3}}}]}